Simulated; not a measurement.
{"formula": "ScPtGa2", "space_group": "Cmcm", "property": "orbital make-up of the electronic states", "method": {"name": "r²SCAN, with Löwdin's projections of the states", "program": "our DFT code", "known_error": "In our tests on 61 crystals, our DFT code and VASP agreed within 0.05 eV on a centre and 1 point on a share nine times in ten, but another choice of orbitals often changes a share by 10 to 60% of itself, and typically moves a centre by 0.1 eV, or by 0.3 for an early metal's d and 0.7 for a metal's p."}, "notes": ["Our DFT code projects the states on free atoms' orbitals, made orthogonal by Löwdin's method, and our own script averages over energy, so counts and shares are approximate.", "A shell's centre is the mean energy of the middle 80% of its filled states, over all its element's atoms, and its marks are the means around their 10% and 90% points. Its count includes its share of the bonds, so a formally empty shell has one too.", "Energies are from the Fermi level, and states are counted down to −12 eV, or −17 for Sc 3d, Ga 4s and Ga 4p. A shell may have gaps between its marks, so its centre is a mean and needn't be a level. Weight in a distant band can pull a mark far out, and the centre too.", "Densities of states are of both spins, and are converged to about 5%, except beside narrow peaks and in dips. Those at the Fermi level are averaged over about 0.1 eV, so beside a steep edge they take in its tail.", "The rest of the states lies in shells that aren't named, such as most elements' outer s, or in no orbital, as between the atoms. Most metals' empty p shells aren't projected on, so their neighbours' counts and shares take in part of that weight.", "The d shell of Sc is wide enough to take in part of the neighbours' states, so its weight in the filled states and at the Fermi level can be too high.", "These states are calculated without spin–orbit coupling, which would split Pt 5d."], "structure": {"cell": {"a": 4.227, "b": 9.757, "c": 6.54}, "sites": [["Sc", "4c", 0, 0.0839, 0.25], ["Pt", "4c", 0, 0.7972, 0.25], ["Ga", "8f", 0, 0.3714, 0.0489]], "relaxed_in": "r²SCAN", "starting_structure": "a calculated one from the Alexandria database"}, "values": {"filled_shells": {"Sc 3d": {"electrons_per_atom": 1.8, "centre_eV": -2.15, "lower_mark_eV": -6.3, "upper_mark_eV": -0.2}, "Pt 5d": {"electrons_per_atom": 8.9, "centre_eV": -3.95, "lower_mark_eV": -5.6, "upper_mark_eV": -2.2}, "Ga 4s": {"electrons_per_atom": 1.1, "centre_eV": -7.08, "lower_mark_eV": -9.8, "upper_mark_eV": -2.2}, "Ga 4p": {"electrons_per_atom": 2.4, "centre_eV": -3.51, "lower_mark_eV": -7.9, "upper_mark_eV": -0.7}}, "states_at_the_fermi_level_per_eV_per_atom": 0.35, "mean_states_per_eV_per_atom_in_ranges_from_the_fermi_level": {"−1.5 to 0 eV": 0.51, "−0.3 to 0 eV": 0.42, "0 to 0.3 eV": 0.29, "0 to 1.5 eV": 0.37}, "shares_at_the_fermi_level_percent": {"Sc 3d": 47, "Ga 4p": 32, "Pt 5d": 12, "Ga 4s": 3, "the rest": 7}, "states_at_the_fermi_level_per_eV_per_atom_of_its_element": {"Sc 3d": 0.64, "Pt 5d": 0.16, "Ga 4s": 0.021, "Ga 4p": 0.22}}, "ground_state": {"method": "r²SCAN", "program": "our DFT code", "energy_above_hull_meV_per_atom": 0, "magnetic_order": "none"}, "notes_on_the_results": {"notes": ["Within 1.5 eV of the Fermi level the density of states, per eV and atom and averaged over about 0.1 eV, is highest (0.69) at +1.20 eV. Within 1.5 eV of the Fermi level it is lowest (0.16) at +0.65 eV."]}, "run_times": {"this_property": ["Our DFT code, r²SCAN single point with density of states (8 atoms, 486 k-points, 2,890-point k-mesh for the density of states): 20 s on 16 vCPUs (AMD EPYC)."]}}